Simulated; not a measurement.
{"series": "Loss of NH2Me from Ga(NH2Me)Z3 as a neutral molecule, in the gas", "what_changes": "the ligand Z, which stays", "about": "These values are gathered from the members' own records, and the series may have further members that aren't given here. A pair of members is compared in the methods that have both. The methods disagree on it if two put it in opposite orders, each by more than any stated margin, and it's otherwise too close to tell if one is within that margin. Signs are counted likewise. A percentage is null where the mean size is within the margin. Agreement between methods doesn't show that they're right.", "quantities": [{"quantity": "the reaction's enthalpy at 298 K, in kJ/mol", "methods_and_checks": ["Single points, in Gaussian bases, on PBE0-D3(BJ) structures, with shared vibrational and spin–orbit terms. CCSD(T) is in a triple-zeta basis, with MP2's correction to quadruple zeta. A member may never have been made. The check that follows covers only the members that are marked as within it. On 25 measured binding enthalpies of neutral ligands (mostly CO on transition metals, and amines and ethers on group 13), ωB97M-V is off by a mean of 13 kJ/mol (12%), and misses the marks that were set beforehand."], "members": [{"member": "GaH3(NH2Me) (Z = H)", "note": "It's within the check.", "ωB97M-V": 95.1, "PBE0-D3(BJ)": 98.5, "r²SCAN-D4": 103.5, "ωB97M(2)": 99.6, "CCSD(T)": 100.3}, {"member": "GaMe3(NH2Me) (Z = Me)", "note": "It's within the check.", "ωB97M-V": 77.5, "PBE0-D3(BJ)": 77.1, "r²SCAN-D4": 80.8, "ωB97M(2)": 80.5, "CCSD(T)": 82.3}, {"member": "GaEt3(NH2Me) (Z = Et)", "note": "It's within the check.", "ωB97M-V": 80.3, "PBE0-D3(BJ)": 79.0, "r²SCAN-D4": 81.9, "ωB97M(2)": 82.7, "CCSD(T)": 84.4}, {"member": "GaF3(NH2Me) (Z = F)", "note": "It's within the check.", "ωB97M-V": 166.2, "PBE0-D3(BJ)": 165.3, "r²SCAN-D4": 170.6, "ωB97M(2)": 168.3, "CCSD(T)": 171.8}, {"member": "GaCl3(NH2Me) (Z = Cl)", "note": "It's within the check.", "ωB97M-V": 146.0, "PBE0-D3(BJ)": 145.8, "r²SCAN-D4": 148.0, "ωB97M(2)": 149.0, "CCSD(T)": 149.2}, {"member": "GaBr3(NH2Me) (Z = Br)", "note": "It's within the check.", "ωB97M-V": 138.7, "PBE0-D3(BJ)": 138.4, "r²SCAN-D4": 138.8, "ωB97M(2)": 142.3, "CCSD(T)": 143.5}], "agreement": {"margin": 4.0, "all methods": {"on_each_member's_sign": {"agree": 6, "disagree": 0}, "on_each_pair's_order": {"agree": 14, "disagree": 0, "too_close_to_tell": 1}}, "PBE0-D3(BJ) against ωB97M-V": {"on_each_member's_sign": {"agree": 6, "disagree": 0}, "on_each_pair's_order": {"agree": 14, "disagree": 0, "too_close_to_tell": 1}, "mean_difference": 0.05, "mean_absolute_difference_as_percent_of_the_mean_size": 0.9, "mean_absolute_difference_in_changes_between_members_as_percent_of_their_mean_size": 3.8}, "r²SCAN-D4 against ωB97M-V": {"on_each_member's_sign": {"agree": 6, "disagree": 0}, "on_each_pair's_order": {"agree": 14, "disagree": 0, "too_close_to_tell": 1}, "mean_difference": 3.3, "mean_absolute_difference_as_percent_of_the_mean_size": 2.8, "mean_absolute_difference_in_changes_between_members_as_percent_of_their_mean_size": 7.5}, "ωB97M(2) against ωB97M-V": {"on_each_member's_sign": {"agree": 6, "disagree": 0}, "on_each_pair's_order": {"agree": 14, "disagree": 0, "too_close_to_tell": 1}, "mean_difference": 3.1, "mean_absolute_difference_as_percent_of_the_mean_size": 2.6, "mean_absolute_difference_in_changes_between_members_as_percent_of_their_mean_size": 2.3}, "CCSD(T) against ωB97M-V": {"on_each_member's_sign": {"agree": 6, "disagree": 0}, "on_each_pair's_order": {"agree": 14, "disagree": 0, "too_close_to_tell": 1}, "mean_difference": 4.62, "mean_absolute_difference_as_percent_of_the_mean_size": 3.9, "mean_absolute_difference_in_changes_between_members_as_percent_of_their_mean_size": 2.2}}}, {"quantity": "the length of the bond that breaks, in Å", "methods_and_checks": ["Relaxed in PBE0-D3(BJ), in the DFT code. On 33 measured gas-phase bond lengths, PBE0-D3(BJ) is off by a mean of 0.009 Å (0.5%), and passes the marks that were set beforehand."], "members": [{"member": "GaH3(NH2Me) (Z = H)", "PBE0-D3(BJ)": 2.131}, {"member": "GaMe3(NH2Me) (Z = Me)", "PBE0-D3(BJ)": 2.171}, {"member": "GaEt3(NH2Me) (Z = Et)", "PBE0-D3(BJ)": 2.164}, {"member": "GaF3(NH2Me) (Z = F)", "PBE0-D3(BJ)": 2.031}, {"member": "GaCl3(NH2Me) (Z = Cl)", "PBE0-D3(BJ)": 2.046}, {"member": "GaBr3(NH2Me) (Z = Br)", "PBE0-D3(BJ)": 2.055}]}]}